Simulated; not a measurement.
{"material": "A free film of wurtzite (P6₃mc) GaN with (10-10) faces, 6 layers of cations thick, at its crystal's own lattice, bare", "series": ["A free film of a compound in the phase wurtzite (P6₃mc) with (10-10) faces, 6 layers of cations thick, at its crystal's own lattice, bare. What changes is the compound.", "A free film of wurtzite (P6₃mc) GaN with (10-10) faces, at its crystal's own lattice, bare. What changes is the thickness.", "A free film of wurtzite (P6₃mc) GaN with (10-10) faces, 6 layers of cations thick, bare. What changes is the strain.", "A free film of wurtzite (P6₃mc) GaN with (10-10) faces, 6 layers of cations thick, at its crystal's own lattice, bare. What changes is the cell, in which a larger one allows more reconstructions.", "A free film of GaN, about 1.5 nm thick, at its crystal's own lattice, bare. What changes is the phase and its face."], "method": "Plane-wave PAW DFT in VASP 6.6.1, with static nuclei and a 600 eV cutoff, on a neutral periodic film of Ga12N12 with 14 Å of vacuum and a dipole correction. It was cut from the crystal's r²SCAN+rVV10 structure (indexed on a cell of 3.185, 3.185 and 5.188 Å at 90.0°, 90.0° and 120.0°), with a face of 3.185 × 5.188 Å at 90.0°. Energies are on a 3×3 k-mesh that is shifted off Γ. Levels are on a 6×4 one with Γ, which can miss a band's edge, and so are HSE06's energies, as differences from r²SCAN+rVV10's. One-shot HSE06 is HSE06's energy and levels on r²SCAN+rVV10's orbitals, without self-consistency. There is no vibrational energy, substrate or electrode. The learned potential PET-MAD, with an electrostatic term of ours, relaxed 212 arrangements of a face on 2 cuts of the crystal, with the inside held, and then 25 whole films. It also relaxed 2 starts made from the forms that like films take at another thickness or strain, in a smaller cell or in a like compound. With steps from PET-MAD, r²SCAN+rVV10 relaxed 2 structures, and this is the lowest that keeps the phase. The others ended +0.10 eV from it. No larger cell was searched, and no other phase unless this film or a like one fell into it. Every atom was free, with no symmetry. The other functionals' values are single points on that structure and on its crystal's. By our own marks, a film keeps its phase if at most a twentieth of its middle layers' bonds break, as few are new, and as vectors they lie within 0.28 Å of the crystal's on average. A bond that moves by over 1.2 Å counts as broken.", "known_errors": ["r²SCAN+rVV10's bare surface energies, as means over Wulff shapes, against 17 measured on oxides, nearly all by calorimetry on powders: 28% off on average (our mark is 25%), and 7 are too large in size; the changes between them are 79% off (mark 50%), and 37 of 49 go the right way. This missed our marks. The measurements disagree too: monoclinic ZrO2 has 3.45 J/m² by its heat of solution (Radha et al., 2009), and 1.93 by that of adsorbing water (Drazin and Castro, 2015).", "r²SCAN+rVV10's shifts of the outer atoms, against 18 from diffraction on TiO2, Al2O3, MgO and ZnO: 64% off on average (our mark is 40%), and 12 are too large in size; 16 of 18 have the right sign. This missed our marks.", "The crystals' ionisation energies in HSE06, one-shot or self-consistent, against 9 from photoemission on oxides and GaN: 7% off on average (our mark is 10%), and 3 are too large in size; the changes between them are 71% off (mark 50%), and 24 of 27 go the right way. This missed our marks.", "A search with twice the effort, from another seed, found a lower form, by over 0.02 J/m², in 0 of 40 bare films that keep their phase. The largest gain was 0.00 J/m², or 0% of their mean surface energy.", "The records give the forms so found, but a film with no such start may have missed as much.", "In PBEsol, Quantum ESPRESSO's energies for each area differ from VASP's by 1.1% on average, in 82 of our bare films.", "On average over the 22 of our bare GaN films that had both, one-shot HSE06 differs from self-consistent HSE06 by 0.2% in the energy for each area, +0.15 eV (+2.4%) in the ionisation energy and -0.00 eV (-0.1%) in the gap."], "thickness_at_the_crystal's_density_nm": 1.65, "r²SCAN+rVV10_phase": "Of the 24 bonds that its middle has as cut, it has broken 0, and it has made 0 new. As vectors they lie 0.02 Å from the crystal's. The coordination there is 4.0. So it keeps its phase.", "energies": {"about": "The film's energy over that of its crystal, for the area of its two faces, so it's their mean.", "surface_energy_J_per_m2": {"r²SCAN+rVV10": 2.096, "r²SCAN": 1.876, "PBEsol": 1.771, "LDA": 1.916, "one-shot HSE06": 1.791, "spread_as_percent_of_the_main_value": 16}, "the_compound's_usual_phase": "wurtzite (P6₃mc)", "the_film's_energy_over_that_phase's_crystal_meV_per_cation": {"r²SCAN+rVV10": 360.2, "r²SCAN": 322.4, "PBEsol": 304.4, "LDA": 329.2, "one-shot HSE06": 307.9}}, "r²SCAN+rVV10_stress": {"about": "The film's stress beyond its crystal's, as the mean of its two faces. It's positive where a face would shrink, and x is along the cell's first axis.", "surface_stress_N_per_m": {"xx": -1.95, "yy": -1.16, "xy": 0.01}}, "r²SCAN+rVV10_polarisation": {"cations'_mean_shift_against_the_anions_along_x_y_and_the_normal_A": {"in_the_crystal": [0.0, 0.64, 0.0], "in_the_film's_middle": [0.0, 0.642, 0.0]}, "about_that_shift": "The film's is the crystal's, plus the mean change in each middle cation's offset from the centre of the 5 anions that are its nearest in the unstrained crystal.", "that_shift_in_the_middle_along_the_crystal's_as_percent_of_it": 100}, "levels_eV": {"the_top's_vacuum_over_the_bottom's": {"r²SCAN+rVV10": 0.0, "r²SCAN": 0.0, "PBEsol": 0.0, "LDA": 0.0}, "about_the_edges": "Against the vacuum beside each face. The film's own edges are its last filled and first empty levels, wherever in the film they lie. The crystal's edges are those of the bulk, placed by the mean potential at the middle layers' cations, so they leave out surface states and confinement.", "the_film's_own_edges": {"r²SCAN+rVV10": {"top": {"ionisation_energy": 5.92, "electron_affinity": 3.95}, "bottom": {"ionisation_energy": 5.92, "electron_affinity": 3.95}, "gap": 1.97}, "one-shot HSE06": {"top": {"ionisation_energy": 6.49, "electron_affinity": 3.63}, "bottom": {"ionisation_energy": 6.5, "electron_affinity": 3.63}, "gap": 2.86}}, "the_crystal's_edges": {"r²SCAN+rVV10": {"top": {"ionisation_energy": 6.05, "electron_affinity": 3.77}, "bottom": {"ionisation_energy": 6.05, "electron_affinity": 3.77}, "gap": 2.28}, "one-shot HSE06": {"top": {"ionisation_energy": 6.6, "electron_affinity": 3.44}, "bottom": {"ionisation_energy": 6.6, "electron_affinity": 3.44}, "gap": 3.16}}}, "r²SCAN+rVV10_structure": {"about": "Coordinations are Hoppe's effective ones, with their weighted bond lengths. An anion's charge is Bader's, with its hydrogens'. A face's anions are those down to 1.2 Å under its outer layer of cations.", "space_group_within_0.05_A": "Pmc2_1", "its_cut_leaves_two_like_faces": true, "the_crystal": {"coordination": 4.0, "bond_A": 1.949, "bader_charge_e": 1.62, "anions": ["2 N on 4 cations at 1.95 Å, -1.62 e"]}, "layers_of_cations_from_the_top": {"coordination": [3.4, 4.0, 4.0, 4.0, 4.0, 3.4], "bond_A": [1.902, 1.95, 1.948, 1.948, 1.95, 1.902], "bader_charge_e": [1.57, 1.61, 1.62, 1.62, 1.61, 1.57]}, "spacings_between_them_A": [2.683, 2.745, 2.751, 2.745, 2.682], "their_changes_from_the_crystal's_percent": [-2.7, -0.5, -0.3, -0.5, -2.7], "each_face's_anions_and_any_foreign_ones_inside": {"top": ["1 N on 3 cations at 1.86 Å, -1.54 e", "1 N on 4 cations at 1.94 Å, -1.59 e"], "bottom": ["1 N on 3 cations at 1.86 Å, -1.54 e", "1 N on 4 cations at 1.94 Å, -1.59 e"]}, "cell_A": [[3.185, 0.0, 0.0], [0.0, 5.188, 0.0], [0.0, 0.0, 28.7]], "fractional_positions": {"N": "0.9930 0.8750 0.7555; 0.4930 0.3698 0.7246; 0.4931 0.8760 0.6601; 0.9931 0.3740 0.6280; 0.9933 0.8755 0.5640; 0.4933 0.3752 0.5320; 0.4934 0.8753 0.4680; 0.9934 0.3755 0.4360; 0.9935 0.8743 0.3720; 0.4935 0.3764 0.3399; 0.4934 0.8703 0.2754; 0.9935 0.3756 0.2445", "Ga": "0.9930 0.5287 0.7467; 0.4930 0.9938 0.7274; 0.4932 0.5018 0.6585; 0.9932 0.9961 0.6286; 0.9933 0.4994 0.5637; 0.4933 0.9985 0.5322; 0.4934 0.4986 0.4679; 0.9934 0.9995 0.4363; 0.9936 0.4964 0.3714; 0.4935 0.0022 0.3415; 0.4935 0.4944 0.2726; 0.9935 0.0294 0.2534"}}, "run_times": ["a crystal's r²SCAN+rVV10 relaxation in VASP, with steps from PET-MAD (4 atoms): 391 s on 8 vCPUs (AMD EPYC).", "a search of the faces with the learned potential PET-MAD, 3 runs (24 atoms): 91 to 303 s each on 16 vCPUs (AMD EPYC, Intel Xeon).", "a film's r²SCAN+rVV10 relaxation in VASP, with steps from PET-MAD, 2 runs (24 atoms): 318 to 389 s each on 16 vCPUs (AMD EPYC).", "relaxations with the learned potential PET-MAD, 2 runs (24 atoms): 16 to 24 s each on 8 vCPUs (AMD EPYC, Intel Xeon).", "a film's single points in VASP, in r²SCAN+rVV10, r²SCAN, PBEsol and the LDA, with Bader's charges by critic2 (24 atoms): 377 s on 16 vCPUs (Intel Xeon).", "a film's one-shot HSE06 single point in VASP, after one in r²SCAN+rVV10 (24 atoms): 595 s on 16 vCPUs (Intel Xeon).", "a crystal's single points in VASP, in r²SCAN+rVV10, r²SCAN, PBEsol and the LDA, with Bader's charges by critic2, 2 runs (4 atoms): 149 to 286 s each on 8 vCPUs (AMD EPYC).", "a crystal's one-shot HSE06 single point in VASP, after one in r²SCAN+rVV10, 2 runs (4 atoms): 320 to 373 s each on 8 vCPUs (AMD EPYC)."]}